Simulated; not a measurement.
{"material": "BaZr₀.₅Sn₀.₅O₃/SrZrO₃ on BaZr₀.₅Sn₀.₅O₃(001)", "family": "junctions of perovskite oxides", "design": {"substrate": "BaZr0.5Sn0.5O3", "face": "001", "first": "BaZr0.5Sn0.5O3", "second": "SrZrO3"}, "junction": "BaZr₀.₅Sn₀.₅O₃/SrZrO₃ on BaZr₀.₅Sn₀.₅O₃(001)", "structure": "perovskite", "substrate": "BaZr₀.₅Sn₀.₅O₃", "face": "(001)", "method": {"program": "dft", "version": "0.2.0 for most permittivities and relaxations of superlattices", "settings": "PAW at 520 eV. Each layer is relaxed in r²SCAN as a strained bulk crystal. Its band edges are those of a dielectric-dependent hybrid, which is PBE0 with its share of exact exchange set once to the inverse of the layer's electronic permittivity in r²SCAN. r²SCAN adds the shifts from a finer k-mesh and from spin–orbit coupling. The potentials at the atoms of an r²SCAN superlattice line up the two layers, whose middles are held while the interfaces relax, and the barriers are the mean of its two interfaces'."}, "check_against_measurements": {"summary": "The barrier for holes was compared with five measured junctions (Schafranek et al., 2011; Treske et al., 2015; Baniecki et al., 2017; Kim et al., 2019; Hoffmann et al., 2026), which are too few for a verdict. Two of the five are photoemission values that their authors think 0.3 and 0.4 eV too small, and two more junctions were left out since laboratories disagree. Its mean error was 0.58 eV in a value, more than the measured values' mean size of 0.34 eV, and 0.43 eV in a change between two junctions, which beats predicting no change (0.73 eV) only through one of the five. Two barriers calculated as 1.1 eV were measured as 0.16 and 0.30 eV, and one calculated as −0.54 eV as 0.15 eV. HSE06, which hadn't been chosen beforehand, did better on the same five, with 0.37 eV in a value and 0.16 eV in a change. The barrier for electrons did worse than predicting no change, with a mean error of 1.2 eV on six junctions, whose values were derived from valence offsets and gaps, or from tunnelling fits that their authors call underestimates (Kim et al., 2017 and 2019; Cho et al., 2021). Alloys and the gaps are unchecked.", "properties": {"barrier for holes": {"bar": "missed, with too few cases, an error in a change of 0.43 eV, against a bar of 0.35 and 0.73 for predicting no change, and an error in a value of 0.58 eV, against a bar of 0.17", "least_change_taken_as_resolved": "0.75 eV"}}, "failed": {"barrier for electrons": "an error in a change of 0.83 eV, against a bar of 0.13 and 0.27 for predicting no change"}}, "warnings": "An alloy is one small ordered cell, the interfaces are undoped, and the atoms don't vibrate. Whether a layer could be grown, or would relax its strain, separate or take another structure, is untested. Each bulk layer keeps a centre of inversion, so a ferroelectric is calculated unpolarised. The superlattice's free planes can polarise. In five junctions with a titanate, barring their moves in the plane changed the r²SCAN line-up by up to 0.05 eV. Relaxed in the DFT code's r²SCAN, eleven alloys' lattice constants lay from 0.1% below to 0.8% above the interpolated ones, so an alloy's strains can be out by that much. Two B cations in equal amounts are in rock-salt order, whose gap may be far from a random alloy's. The layers share an AO plane at one interface and a BO₂ plane at the other, and the barriers are the mean of the two. Those planes leave no charge even where the cations' valences differ, so any electron gas is left out.", "definitions": "The barrier for electrons is the second layer's conduction edge less the first's, and that for holes is the first's valence edge less the second's. Of the four methods, the last is the result, and the only one that the check against measurements speaks of. The substrate only sets the lattice in the plane. Strain is positive under tension, against a lattice that in an alloy is interpolated linearly between calculated ones.", "barriers_from_the_first_layer_into_the_second_eV": {"r²SCAN": {"electrons": -0.585, "holes": 0.044}, "HSE06": {"electrons": -0.578, "holes": 0.002}, "dielectric-dependent hybrid": {"electrons": -0.569, "holes": 0.018}, "that hybrid with spin–orbit coupling": {"electrons": -0.59, "holes": 0.023}}, "calculated_alignment": "between straddling and staggered, as one barrier is under 0.1 eV", "layers": [{"material": "BaZr₀.₅Sn₀.₅O₃", "is_an_ordered_model_of_an_alloy": true, "strains_along_the_cell_vectors_in_the_plane_percent": [0.0, 0.0], "principal_strains_in_the_plane_percent": [0.0, 0.0], "strain_along_the_growth_percent": -0.1, "mean_bonds_A": {"Zr–O": 2.095, "Sn–O": 2.072}, "mean_B_O_B_angles_degrees": {"in the plane": 179.8, "across the plane": 179.7}, "electronic_permittivity_r2scan": 4.28, "share_of_exact_exchange": 0.234, "orbitals_of_the_edges_r2scan": {"valence": {"O 2p": 1.0}, "conduction": {"O 2s": 0.17, "O 2p": 0.12, "Zr 5s": 0.008, "Zr 4d": 0.29, "Sn 5s": 0.407, "Ba 5p": 0.005}}, "gap_eV": {"r²SCAN": 4.778, "HSE06": 5.842, "dielectric-dependent hybrid": 6.436, "that hybrid with spin–orbit coupling": 6.434}, "structure_before_relaxing_A": {"symbols": ["O", "O", "O", "O", "O", "O", "O", "O", "O", "O", "O", "O", "Zr", "Sn", "Sn", "Zr", "Ba", "Ba", "Ba", "Ba"], "cell": [[5.895, 0.0, 0.0], [0.0, 5.895, 0.0], [0.0, 0.0, 8.336]], "positions": [[1.326375, 1.621125, -0.20842], [4.273875, 1.326375, 0.20842], [1.621125, 4.568625, -0.20842], [4.568625, 4.273875, 0.20842], [0.294722, 0.0, 2.084], [2.652778, 2.9475, 2.084], [1.326375, 1.621125, 4.37642], [4.273875, 1.326375, 3.95958], [1.621125, 4.568625, 4.37642], [4.568625, 4.273875, 3.95958], [-0.294722, 0.0, 6.252], [3.242222, 2.9475, 6.252], [0.0, 0.0, 0.0], [2.9475, 2.9475, 0.0], [0.0, 0.0, 4.168], [2.9475, 2.9475, 4.168], [2.9475, 0.0, 2.084], [0.0, 2.9475, 2.084], [2.9475, 0.0, 6.252], [0.0, 2.9475, 6.252]]}, "structure_after_relaxing_A": {"symbols": ["O", "O", "O", "O", "O", "O", "O", "O", "O", "O", "O", "O", "Zr", "Sn", "Sn", "Zr", "Ba", "Ba", "Ba", "Ba"], "cell": [[5.895, 0.0, 0.0], [0.0, 5.895, 0.0], [0.000186, 0.0, 8.327724]], "positions": [[1.482683, 1.481794, 8.323761], [4.413142, 1.482441, 0.003998], [1.482045, 4.412559, 8.323726], [4.412504, 4.413206, 0.003963], [0.005494, 0.00014, 2.093676], [2.942099, 2.94764, 2.070186], [1.465735, 1.465059, 4.16786], [4.430089, 1.465706, 4.159899], [1.465097, 4.429294, 4.167825], [4.429452, 4.429941, 4.159864], [5.889692, -0.00014, 6.234048], [2.953087, 2.94736, 6.257538], [-0.0, -0.0, 0.0], [2.9475, 2.9475, 0.0], [9.3e-05, -0.0, 4.163862], [2.947593, 2.9475, 4.163862], [2.947272, -0.000168, 2.081854], [0.000321, 2.947332, 2.082008], [2.947914, 0.000168, 6.24587], [-0.000135, 2.947668, 6.245716]]}}, {"material": "SrZrO₃", "is_an_ordered_model_of_an_alloy": false, "strains_along_the_cell_vectors_in_the_plane_percent": [1.43, 1.43], "principal_strains_in_the_plane_percent": [1.43, 1.43], "strain_along_the_growth_percent": -0.98, "mean_bonds_A": {"Zr–O": 2.112}, "mean_B_O_B_angles_degrees": {"in the plane": 157.9, "across the plane": 154.0}, "electronic_permittivity_r2scan": 4.25, "share_of_exact_exchange": 0.235, "orbitals_of_the_edges_r2scan": {"valence": {"O 2p": 0.984, "Zr 5s": 0.005, "Sr 5s": 0.005}, "conduction": {"O 2p": 0.019, "Zr 4d": 0.971, "Sr 5s": 0.007}}, "gap_eV": {"r²SCAN": 4.237, "HSE06": 5.266, "dielectric-dependent hybrid": 5.886, "that hybrid with spin–orbit coupling": 5.868}, "structure_before_relaxing_A": {"symbols": ["O", "O", "O", "O", "O", "O", "O", "O", "O", "O", "O", "O", "Zr", "Zr", "Zr", "Zr", "Sr", "Sr", "Sr", "Sr"], "cell": [[5.895, 0.0, 0.0], [0.0, 5.895, 0.0], [0.0, 0.0, 8.150362]], "positions": [[1.326375, 1.621125, -0.203744], [4.273875, 1.326375, 0.203744], [1.621125, 4.568625, -0.203744], [4.568625, 4.273875, 0.203744], [0.294771, 0.0, 2.03759], [2.652729, 2.9475, 2.03759], [1.326375, 1.621125, 4.278925], [4.273875, 1.326375, 3.871437], [1.621125, 4.568625, 4.278925], [4.568625, 4.273875, 3.871437], [-0.294771, 0.0, 6.112771], [3.242271, 2.9475, 6.112771], [0.0, 0.0, 0.0], [2.9475, 2.9475, 0.0], [0.0, 0.0, 4.075181], [2.9475, 2.9475, 4.075181], [2.9475, 0.0, 2.03759], [0.0, 2.9475, 2.03759], [2.9475, 0.0, 6.112771], [0.0, 2.9475, 6.112771]]}, "structure_after_relaxing_A": {"symbols": ["O", "O", "O", "O", "O", "O", "O", "O", "O", "O", "O", "O", "Zr", "Zr", "Zr", "Zr", "Sr", "Sr", "Sr", "Sr"], "cell": [[5.895, 0.0, 0.0], [0.0, 5.895, 0.0], [0.0, 0.0, 8.139413]], "positions": [[1.304015, 1.645354, 7.811968], [4.251515, 1.302146, 0.327444], [1.643485, 4.592854, 7.811968], [4.590985, 4.249646, 0.327444], [0.457642, 0.108218, 2.034853], [2.489858, 3.055718, 2.034853], [1.304015, 1.645354, 4.39715], [4.251515, 1.302146, 3.742262], [1.643485, 4.592854, 4.39715], [4.590985, 4.249646, 3.742262], [5.437358, -0.108218, 6.104559], [3.405142, 2.839282, 6.104559], [0.0, 0.0, 0.0], [2.9475, 2.9475, 0.0], [0.0, 0.0, 4.069706], [2.9475, 2.9475, 4.069706], [2.985124, -0.161857, 2.034853], [-0.037624, 2.785643, 2.034853], [2.909876, 0.161857, 6.104559], [0.037624, 3.109357, 6.104559]]}}], "superlattice": {"thicknesses_A": {"BaZr₀.₅Sn₀.₅O₃": 22.9, "SrZrO₃": 26.5}, "atoms_held": [1, 3, 6, 8, 11, 14, 17, 20, 23, 26, 29, 31, 34, 36, 39, 42, 45, 48, 51, 53, 56, 59, 63, 66, 70, 73, 76, 79, 82, 85, 89, 92, 95, 98, 102, 105, 108, 111, 115, 118], "structure_before_relaxing_A": {"symbols": ["O", "O", "O", "O", "O", "O", "O", "O", "O", "O", "O", "O", "O", "O", "O", "O", "O", "O", "O", "O", "O", "O", "O", "O", "O", "O", "O", "O", "O", "O", "O", "O", "O", "Zr", "Zr", "Zr", "Sn", "Sn", "Sn", "Sn", "Sn", "Zr", "Zr", "Zr", "Ba", "Ba", "Ba", "Ba", "Ba", "Ba", "Ba", "Ba", "Ba", "Ba", "Ba", "O", "O", "O", "O", "O", "O", "O", "O", "O", "O", "O", "O", "O", "O", "O", "O", "O", "O", "O", "O", "O", "O", "O", "O", "O", "O", "O", "O", "O", "O", "O", "O", "O", "O", "O", "O", "O", "O", "O", "Zr", "Zr", "Zr", "Zr", "Zr", "Zr", "Zr", "Zr", "Zr", "Zr", "Zr", "Zr", "Zr", "Sr", "Sr", "Sr", "Sr", "Sr", "Sr", "Sr", "Sr", "Sr", "Sr", "Sr", "Sr", "Sr"], "cell": [[5.895, 0.0, 0.0], [0.0, 5.895, 0.0], [0.000512, 0.0, 49.354333]], "positions": [[1.483008, 1.481794, 49.35037], [1.482683, 1.481794, 8.323761], [1.482869, 1.481794, 16.651485], [4.413328, 1.482441, 8.331722], [4.413514, 1.482441, 16.659446], [1.48237, 4.412559, 49.350335], [1.482045, 4.412559, 8.323726], [1.482231, 4.412559, 16.65145], [4.41269, 4.413206, 8.331687], [4.412876, 4.413206, 16.659411], [0.005494, 0.00014, 2.093676], [0.00568, 0.00014, 10.4214], [0.005866, 0.00014, 18.749124], [2.942099, 2.94764, 2.070186], [2.942285, 2.94764, 10.39791], [2.942471, 2.94764, 18.725634], [1.465735, 1.465059, 4.16786], [1.465921, 1.465059, 12.495584], [1.466107, 1.465059, 20.823308], [4.430089, 1.465706, 4.159899], [4.430275, 1.465706, 12.487623], [4.430461, 1.465706, 20.815347], [1.465097, 4.429294, 4.167825], [1.465283, 4.429294, 12.495549], [1.465469, 4.429294, 20.823273], [4.429452, 4.429941, 4.159864], [4.429638, 4.429941, 12.487588], [4.429824, 4.429941, 20.815312], [5.889692, 5.89486, 6.234048], [5.889878, 5.89486, 14.561772], [2.953087, 2.94736, 6.257538], [2.953273, 2.94736, 14.585262], [2.953459, 2.94736, 22.912986], [-0.0, -0.0, -0.0], [0.000186, -0.0, 8.327724], [0.000372, -0.0, 16.655448], [2.947686, 2.9475, 8.327724], [2.947872, 2.9475, 16.655448], [9.3e-05, -0.0, 4.163862], [0.000279, -0.0, 12.491586], [0.000465, -0.0, 20.81931], [2.947593, 2.9475, 4.163862], [2.947779, 2.9475, 12.491586], [2.947965, 2.9475, 20.81931], [2.947272, 5.894832, 2.081854], [2.947458, 5.894832, 10.409578], [2.947644, 5.894832, 18.737302], [0.000321, 2.947332, 2.082008], [0.000507, 2.947332, 10.409732], [0.000693, 2.947332, 18.737456], [2.947914, 0.000168, 6.24587], [2.9481, 0.000168, 14.573594], [5.894865, 2.947668, 6.245716], [5.895051, 2.947668, 14.57344], [0.000237, 2.947668, 22.901164], [1.304526, 1.645354, 24.60865], [1.304526, 1.645354, 32.748063], [1.304526, 1.645354, 40.887476], [4.252026, 1.302146, 25.263539], [4.252026, 1.302146, 33.402952], [4.252026, 1.302146, 41.542365], [4.251515, 1.302146, 0.327444], [1.643996, 4.592854, 24.60865], [1.643996, 4.592854, 32.748063], [1.643996, 4.592854, 40.887476], [4.591496, 4.249646, 25.263539], [4.591496, 4.249646, 33.402952], [4.591496, 4.249646, 41.542365], [4.590985, 4.249646, 0.327444], [0.458153, 0.108218, 26.970948], [0.458153, 0.108218, 35.110361], [0.458153, 0.108218, 43.249774], [2.49037, 3.055718, 26.970948], [2.49037, 3.055718, 35.110361], [2.49037, 3.055718, 43.249774], [1.304526, 1.645354, 29.333245], [1.304526, 1.645354, 37.472658], [1.304526, 1.645354, 45.612071], [4.252026, 1.302146, 28.678357], [4.252026, 1.302146, 36.81777], [4.252026, 1.302146, 44.957183], [1.643996, 4.592854, 29.333245], [1.643996, 4.592854, 37.472658], [1.643996, 4.592854, 45.612071], [4.591496, 4.249646, 28.678357], [4.591496, 4.249646, 36.81777], [4.591496, 4.249646, 44.957183], [5.43787, 5.786782, 22.901241], [5.43787, 5.786782, 31.040654], [5.43787, 5.786782, 39.180067], [5.43787, 5.786782, 47.31948], [3.405654, 2.839282, 31.040654], [3.405654, 2.839282, 39.180067], [3.405654, 2.839282, 47.31948], [0.000511, -0.0, 24.936095], [0.000511, -0.0, 33.075508], [0.000511, -0.0, 41.214921], [2.948011, 2.9475, 24.936095], [2.948011, 2.9475, 33.075508], [2.948011, 2.9475, 41.214921], [2.9475, 2.9475, 0.0], [0.000511, -0.0, 29.005801], [0.000511, -0.0, 37.145214], [0.000511, -0.0, 45.284627], [2.948012, 2.9475, 29.005801], [2.948011, 2.9475, 37.145214], [2.948012, 2.9475, 45.284627], [2.985636, 5.733143, 26.970948], [2.985636, 5.733143, 35.110361], [2.985636, 5.733143, 43.249774], [5.857887, 2.785643, 26.970948], [5.857888, 2.785643, 35.110361], [5.857887, 2.785643, 43.249774], [2.910388, 0.161857, 22.901241], [2.910388, 0.161857, 31.040654], [2.910388, 0.161857, 39.180067], [2.910388, 0.161857, 47.31948], [0.038135, 3.109357, 31.040654], [0.038135, 3.109357, 39.180067], [0.038135, 3.109357, 47.31948]]}, "structure_after_relaxing_A": {"symbols": ["O", "O", "O", "O", "O", "O", "O", "O", "O", "O", "O", "O", "O", "O", "O", "O", "O", "O", "O", "O", "O", "O", "O", "O", "O", "O", "O", "O", "O", "O", "O", "O", "O", "Zr", "Zr", "Zr", "Sn", "Sn", "Sn", "Sn", "Sn", "Zr", "Zr", "Zr", "Ba", "Ba", "Ba", "Ba", "Ba", "Ba", "Ba", "Ba", "Ba", "Ba", "Ba", "O", "O", "O", "O", "O", "O", "O", "O", "O", "O", "O", "O", "O", "O", "O", "O", "O", "O", "O", "O", "O", "O", "O", "O", "O", "O", "O", "O", "O", "O", "O", "O", "O", "O", "O", "O", "O", "O", "O", "Zr", "Zr", "Zr", "Zr", "Zr", "Zr", "Zr", "Zr", "Zr", "Zr", "Zr", "Zr", "Zr", "Sr", "Sr", "Sr", "Sr", "Sr", "Sr", "Sr", "Sr", "Sr", "Sr", "Sr", "Sr", "Sr"], "cell": [[5.895, 0.0, 0.0], [0.0, 5.895, 0.0], [0.000512, 0.0, 49.354333]], "positions": [[1.336433, 1.619341, 49.107005], [1.482683, 1.481794, 8.323761], [1.475053, 1.48607, 16.625044], [4.413328, 1.482441, 8.331722], [4.409763, 1.483157, 16.690012], [1.609986, 4.56809, 49.106221], [1.482045, 4.412559, 8.323726], [1.480118, 4.417314, 16.611174], [4.41269, 4.413206, 8.331687], [4.413347, 4.411824, 16.680173], [0.150917, 0.006661, 2.094606], [0.00568, 0.00014, 10.4214], [0.091558, -0.018959, 18.750284], [2.793095, 2.956062, 2.082852], [2.942285, 2.94764, 10.39791], [2.852343, 2.964257, 18.714268], [1.487224, 1.443917, 4.236054], [1.465921, 1.465059, 12.495584], [1.490212, 1.439615, 20.922879], [4.446505, 1.477535, 4.109899], [4.430275, 1.465706, 12.487623], [4.43893, 1.484229, 20.678054], [1.448089, 4.407407, 4.237123], [1.465283, 4.429294, 12.495549], [1.472118, 4.447523, 20.957141], [4.416916, 4.44186, 4.10989], [4.429638, 4.429941, 12.487588], [4.403034, 4.455382, 20.735139], [5.850524, 5.894489, 6.235366], [5.889878, 5.89486, 14.561772], [2.985029, 2.947167, 6.266672], [2.953273, 2.94736, 14.585262], [3.156566, 2.837502, 22.87246], [-0.024598, 0.03299, -0.016699], [0.000186, 0.0, 8.327724], [0.008436, -0.000673, 16.653843], [2.947686, 2.9475, 8.327724], [2.939398, 2.950448, 16.651705], [0.010197, -0.002895, 4.164638], [0.000279, 0.0, 12.491586], [-0.010231, 0.009441, 20.821026], [2.933209, 2.944512, 4.174921], [2.947779, 2.9475, 12.491586], [2.962654, 2.95899, 20.810148], [2.955961, 5.886821, 2.113255], [2.947458, 5.894832, 10.409578], [2.947515, 5.902891, 18.732834], [-0.00774, 2.939148, 2.112442], [0.000507, 2.947332, 10.409732], [-0.004559, 2.951025, 18.719785], [2.951728, -0.00185, 6.255111], [2.9481, 0.000168, 14.573594], [5.891814, 2.946215, 6.254766], [5.895051, 2.947668, 14.57344], [5.906511, 2.973838, 22.849345], [1.31787, 1.644228, 24.777117], [1.304526, 1.645354, 32.748063], [1.306254, 1.645429, 40.880399], [4.272805, 1.303868, 25.201072], [4.252026, 1.302146, 33.402952], [4.253821, 1.306549, 41.542032], [4.270246, 1.332128, 0.162999], [1.713506, 4.641013, 24.641107], [1.643996, 4.592854, 32.748063], [1.641892, 4.593249, 40.879868], [4.62139, 4.234748, 25.19569], [4.591496, 4.249646, 33.402952], [4.589259, 4.253985, 41.541993], [4.570174, 4.278734, 0.16097], [0.431472, 0.052294, 26.975198], [0.458153, 0.108218, 35.110361], [0.461642, 0.114762, 43.241231], [2.519106, 3.092665, 26.979294], [2.49037, 3.055718, 35.110361], [2.484966, 3.063648, 43.239431], [1.302131, 1.647318, 29.309555], [1.304526, 1.645354, 37.472658], [1.284014, 1.671254, 45.593119], [4.250037, 1.295192, 28.668266], [4.252026, 1.302146, 36.81777], [4.2397, 1.296815, 44.960855], [1.648121, 4.591803, 29.349104], [1.643996, 4.592854, 37.472658], [1.66188, 4.618197, 45.594493], [4.605515, 4.234918, 28.698656], [4.591496, 4.249646, 36.81777], [4.602069, 4.245349, 44.963274], [5.60406, 5.919624, 22.864005], [5.436111, 5.793755, 31.043246], [5.43787, 5.786782, 39.180067], [5.488457, 5.805899, 47.305745], [3.407327, 2.829726, 31.043364], [3.405654, 2.839282, 39.180067], [3.358436, 2.852704, 47.297427], [0.042369, -0.024086, 24.93852], [0.000511, 0.0, 33.075508], [0.000779, 0.001444, 41.210153], [2.947253, 2.933514, 24.952928], [2.948011, 2.9475, 33.075508], [2.947203, 2.949099, 41.209523], [2.964958, 2.981653, -0.026461], [-0.001759, -0.006767, 29.010801], [0.000511, 0.0, 37.145214], [0.009721, 0.003377, 45.270669], [2.956943, 2.951772, 29.011715], [2.948011, 2.9475, 37.145214], [2.936151, 2.950721, 45.26846], [2.983539, 5.741438, 26.938645], [2.985636, 5.733143, 35.110361], [2.988094, 5.732306, 43.246868], [5.879155, 2.776787, 26.974172], [5.857888, 2.785643, 35.110361], [5.854161, 2.7846, 43.247523], [2.969114, 0.082141, 22.813108], [2.909913, 0.164235, 31.041194], [2.910388, 0.161857, 39.180067], [2.932992, 0.163541, 47.328252], [0.041254, 3.108154, 31.037358], [0.038135, 3.109357, 39.180067], [0.011395, 3.109218, 47.327919]]}}, "run_times": ["r²SCAN relaxation of a strained layer in the DFT code, 4 runs (20 atoms): 41 to 45 s each on 16 vCPUs (AMD EPYC, Intel Xeon).", "r²SCAN bands and permittivity of a strained layer in the DFT code, 2 runs (20 atoms): 142 to 147 s each on 16 vCPUs (Intel Xeon).", "r²SCAN, HSE06, dielectric-dependent hybrid and spin–orbit levels of a strained layer in the DFT code, 2 runs (20 atoms): 150 to 281 s each on 16 vCPUs (Intel Xeon).", "r²SCAN relaxation of the superlattice (120 atoms): 313 s on 16 vCPUs (Intel Xeon)."]}